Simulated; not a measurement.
{"material": "amorphous Ta₈₂Si₁₈ oxide", "family": "optical oxide films and glasses", "design": {"base": "Ta", "second": "Si", "second_percent": 18, "third": null, "third_percent": 0, "fourth": null, "fourth_percent": 0}, "nominal_atomic_percent": {"O": 70.67, "Si": 5.28, "Ta": 24.05}, "method": "One cell of this glass, which learned potentials quenched from the melt and DFT then relaxed. One cell's values scatter about the glass's. Springs kept the hot anions from pairing. So fast a quench leaves more disorder than a real glass has, and the composition may really crystallise or unmix. VASP then calculated the cells in r²SCAN+rVV10 at one k-point, without spin. A learned potential proposes how the ions follow a strain or a field, and directions in which it slides are pinned. That can leave one cell's modulus a fifth too high. The moduli are Voigt's averages, an upper bound. Neighbours are counted within 1.32 times the cation's usual distance to its three nearest anions, and their means are over the cations. The mean bond length averages each kind of bond's median. The formation energy is from the elements' crystals and molecules, with no correction. The electrons' responses are plain r²SCAN's. The spectrum is of independent electrons on a finer mesh, with the empty bands raised by HSE06's shift. Tauc's line is fitted where α is 30,000 to 200,000 per cm, and no gap is given where it ends well below the cells' lowest transitions. The index is at 633 nm, from ε∞ in a finite field, with that spectrum's dispersion.", "check_against_measurements": {"summary": "Against measurements on dense films and bulk glasses of oxides and oxynitrides, this method's mean error, and its root-mean-square error in a change, were: density 1% low and 5% (45 cases); Young's modulus 18% low and 21% (29 cases); index 1% high and 3% (34 cases); dielectric constant κ 3% low and 37% (76 cases); Tauc gap 13% low and 23% (31 cases, and 1 with no value). Over amorphous materials of all sorts, they were 1% high and 2% for 50 bond lengths, and 1% high and 13% for 53 coordination numbers. No formation energy or thermal conductivity was compared.", "properties": {"density": {"bar": "met", "least_change_taken_as_resolved": "12%"}, "Young's modulus": {"bar": "missed, with an error in a change of 21% (23% among films), against a bar of 11% and 64% for predicting no change", "least_change_taken_as_resolved": "26%"}, "refractive index": {"bar": "missed, with an error in a change of 4.1% among films, against a bar of 3.5% and 19% for predicting no change", "least_change_taken_as_resolved": "7%"}, "dielectric constant κ": {"bar": "missed, with an error in a change of 37% (45% among films), against a bar of 15% and 90% for predicting no change", "least_change_taken_as_resolved": "57%"}, "Tauc gap": {"bar": "missed, with an error in a change of 23%, against a bar of 9% and 39% for predicting no change", "least_change_taken_as_resolved": "26%"}, "mean bond length": {"bar": "missed, with an error in a change of 2.7% among films, against a bar of 2% and 22% for predicting no change", "least_change_taken_as_resolved": "4%"}, "mean coordination number": {"bar": "missed, with an error in a change of 13% (15% among films), against a bar of 10% and 69% for predicting no change", "least_change_taken_as_resolved": "17%"}}}, "atoms_in_the_cell": {"O": 70, "Si": 5, "Ta": 24}, "density_g_per_cm3": 6.28, "youngs_modulus_gpa": 69.782, "mean_coordination": 5.069, "mean_bond_length_angstrom": 1.89, "formation_energy_ev_per_atom": -3.004, "static_dielectric_constant": 12.393, "refractive_index": 1.954, "tauc_gap_ev": 4.827, "bulk_modulus_gpa": 49.118, "shear_modulus_gpa": 27.621, "electronic_dielectric_constant": 3.674, "hse06_gap_between_levels_at_gamma_ev": 4.832, "failures": [], "structure_from_the_learned_potential": {"cubic_cell_side_angstrom": 11.397, "positions_angstrom": {"O": [[0.027, 3.699, 6.497], [7.02, 11.231, 0.567], [10.897, 8.844, 1.247], [2.258, 1.524, 10.882], [5.862, 6.346, 9.896], [7.525, 3.47, 2.645], [1.346, 7.862, 6.01], [10.576, 4.254, 9.953], [1.984, 7.494, 0.13], [1.885, 1.55, 6.842], [4.571, 1.148, 0.441], [2.227, 10.445, 7.279], [1.123, 8.575, 3.306], [1.158, 10.543, 10.134], [3.408, 4.042, 0.651], [1.265, 2.624, 1.755], [9.529, 2.596, 8.11], [9.944, 8.827, 3.861], [9.634, 1.912, 2.284], [7.206, 5.916, 1.437], [6.725, 6.937, 5.01], [6.527, 1.224, 9.81], [4.076, 4.631, 6.338], [8.055, 4.321, 9.472], [3.562, 10.96, 4.854], [8.617, 11.348, 8.673], [5.875, 8.832, 0.993], [0.415, 5.897, 4.487], [8.519, 2.012, 5.186], [4.891, 7.528, 7.158], [3.614, 8.55, 9.27], [10.504, 0.874, 6.554], [9.937, 4.191, 3.736], [5.365, 3.428, 9.016], [7.097, 9.199, 3.972], [0.266, 2.132, 4.09], [11.331, 10.886, 2.935], [3.611, 7.03, 4.828], [11.373, 0.761, 0.446], [8.816, 6.477, 3.488], [4.037, 2.61, 2.925], [7.828, 7.714, 10.819], [2.367, 6.109, 2.633], [6.182, 1.334, 3.713], [9.318, 10.482, 11.07], [4.336, 1.261, 8.105], [5.441, 10.166, 9.931], [8.262, 11.342, 2.923], [6.839, 1.877, 7.377], [0.279, 1.452, 9.233], [5.186, 4.913, 4.127], [10.716, 9.758, 7.062], [8.876, 8.0, 6.394], [10.43, 6.829, 10.926], [4.188, 1.847, 5.373], [8.199, 10.786, 6.328], [3.297, 9.945, 0.234], [7.093, 8.872, 8.231], [5.234, 10.732, 2.391], [2.796, 0.584, 2.345], [1.024, 8.193, 8.951], [9.034, 2.131, 10.658], [6.505, 5.362, 7.087], [1.001, 5.131, 0.178], [2.133, 4.03, 4.401], [8.419, 8.803, 1.554], [9.653, 8.791, 9.288], [9.855, 4.797, 0.997], [4.869, 10.404, 7.076], [4.434, 6.531, 0.628]], "Si": [[5.731, 1.882, 8.584], [11.104, 9.281, 2.796], [0.92, 0.699, 10.547], [9.335, 3.31, 9.56], [10.86, 5.306, 11.186]], "Ta": [[4.281, 0.663, 3.481], [9.512, 8.511, 11.252], [0.195, 2.012, 7.437], [8.526, 1.108, 6.882], [5.215, 9.05, 8.249], [11.358, 1.279, 2.308], [8.36, 7.93, 4.595], [7.185, 9.963, 2.251], [3.929, 3.667, 4.701], [0.199, 3.926, 4.638], [5.145, 6.22, 5.717], [6.263, 7.069, 0.337], [3.01, 2.244, 1.114], [7.954, 1.762, 3.431], [1.798, 7.113, 4.252], [3.493, 0.385, 6.614], [2.685, 5.814, 0.873], [8.682, 4.932, 2.436], [0.982, 9.07, 7.337], [8.183, 0.45, 10.504], [4.994, 10.743, 0.265], [6.422, 4.945, 8.832], [2.206, 8.926, 10.407], [8.857, 9.406, 7.735]]}}, "structure_relaxed_by_dft": {"cubic_cell_side_angstrom": 11.4, "positions_angstrom": {"O": [[0.027, 3.716, 6.508], [7.022, 11.224, 0.576], [10.905, 8.861, 1.233], [2.266, 1.522, 10.889], [5.856, 6.369, 9.902], [7.514, 3.472, 2.632], [1.355, 7.896, 6.002], [10.589, 4.247, 9.947], [1.987, 7.499, 0.155], [1.881, 1.537, 6.811], [4.582, 1.149, 0.482], [2.226, 10.456, 7.326], [1.138, 8.577, 3.281], [1.143, 10.551, 10.139], [3.426, 4.045, 0.628], [1.275, 2.644, 1.755], [9.528, 2.586, 8.106], [9.958, 8.828, 3.849], [9.651, 1.925, 2.297], [7.237, 5.918, 1.406], [6.737, 6.953, 5.025], [6.5, 1.221, 9.835], [4.083, 4.628, 6.342], [8.059, 4.321, 9.471], [3.557, 10.948, 4.863], [8.61, 11.35, 8.675], [5.875, 8.851, 0.99], [0.429, 5.907, 4.502], [8.497, 2.024, 5.185], [4.881, 7.505, 7.173], [3.608, 8.558, 9.291], [10.505, 0.871, 6.543], [9.953, 4.191, 3.735], [5.361, 3.444, 9.019], [7.114, 9.207, 3.988], [0.285, 2.134, 4.099], [11.337, 10.892, 2.941], [3.63, 7.05, 4.828], [11.374, 0.775, 0.45], [8.815, 6.465, 3.49], [4.03, 2.613, 2.924], [7.813, 7.756, 10.794], [2.38, 6.101, 2.643], [6.169, 1.334, 3.688], [9.314, 10.491, 11.073], [4.334, 1.259, 8.108], [5.454, 10.152, 9.934], [8.268, 11.351, 2.914], [6.841, 1.874, 7.395], [0.285, 1.455, 9.231], [5.204, 4.91, 4.129], [10.719, 9.788, 7.088], [8.912, 7.998, 6.399], [10.407, 6.815, 10.926], [4.205, 1.83, 5.376], [8.205, 10.783, 6.322], [3.295, 9.965, 0.225], [7.096, 8.871, 8.219], [5.226, 10.718, 2.396], [2.763, 0.591, 2.365], [1.017, 8.18, 8.967], [9.028, 2.135, 10.658], [6.513, 5.358, 7.081], [1.0, 5.134, 0.191], [2.148, 4.032, 4.421], [8.416, 8.799, 1.554], [9.659, 8.795, 9.286], [9.868, 4.774, 0.993], [4.866, 10.39, 7.083], [4.445, 6.548, 0.644]], "Si": [[5.727, 1.896, 8.598], [11.119, 9.286, 2.79], [0.917, 0.707, 10.548], [9.337, 3.309, 9.557], [10.862, 5.297, 11.186]], "Ta": [[4.272, 0.653, 3.485], [9.511, 8.519, 11.243], [0.194, 2.016, 7.427], [8.534, 1.113, 6.878], [5.213, 9.034, 8.259], [11.379, 1.284, 2.32], [8.381, 7.931, 4.6], [7.178, 9.961, 2.262], [3.947, 3.651, 4.701], [0.208, 3.938, 4.647], [5.153, 6.214, 5.716], [6.273, 7.08, 0.331], [3.021, 2.257, 1.107], [7.955, 1.767, 3.417], [1.812, 7.129, 4.253], [3.486, 0.371, 6.626], [2.691, 5.818, 0.876], [8.691, 4.925, 2.429], [0.977, 9.074, 7.358], [8.173, 0.451, 10.507], [5.001, 10.737, 0.27], [6.429, 4.961, 8.833], [2.186, 8.93, 10.421], [8.858, 9.419, 7.727]]}}, "run_times": ["melt and quench on the learned potential PET-MAD-S 1.6, 6 runs (99 to 102 atoms): 7,066 to 9,658 s each on 4 vCPUs (AMD EPYC).", "r²SCAN+rVV10 relaxation in VASP, 6 runs (99 to 102 atoms): 290 to 2,780 s each on 16 vCPUs (AMD EPYC, Intel Xeon).", "r²SCAN response to a field in VASP, 4 runs (99 to 102 atoms): 1,346 to 3,065 s each on 16 vCPUs (AMD EPYC, Intel Xeon).", "r²SCAN response to a field in VASP (again, by damped steps, as the Born charges had missed their sum rule), 2 runs (99 atoms): 4,048 to 5,493 s each on 16 vCPUs (AMD EPYC).", "r²SCAN+rVV10 force constants in VASP, 4 runs (99 to 102 atoms): 420 to 906 s each on 16 vCPUs (AMD EPYC, Intel Xeon).", "r²SCAN+rVV10 elastic constants in VASP, 5 runs (99 to 102 atoms): 824 to 1,738 s each on 16 vCPUs (AMD EPYC, Intel Xeon).", "HSE06 levels in VASP, 4 runs (99 to 102 atoms): 194 to 298 s each on 16 vCPUs (AMD EPYC, Intel Xeon).", "r²SCAN optical spectrum in VASP, 4 runs (99 to 102 atoms): 552 to 1,237 s each on 16 vCPUs (AMD EPYC, Intel Xeon).", "r²SCAN+rVV10 elastic constants in VASP, with no result: 1,776 s on 16 vCPUs (AMD EPYC)."]}